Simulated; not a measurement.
{"formula": "RbGa2I8", "space_group": "C2/m", "property": "relaxed structure and formation energy", "method": {"name": "r²SCAN+rVV10", "program": "our DFT code", "known_error": "On crystals of molecules or chains in our tests, it missed measured formation enthalpies by 0.07 eV per atom and volumes by 3% on average. Its competing phases and elements may have used any of our builds. Put on one zero, their energies agreed within 0.13 meV per atom in nine of ten, but about one magnetic run in fifty ended in another state."}, "notes": ["The values with spin–orbit coupling rest on a further run, with no atom moved and the spins started along c. All the others leave it out.", "The hull is built from a list of measured and predicted phases of these elements, in the same method. Most of those were relaxed by a learned potential and then loosely by DFT, which in a few left the potential's cell as it was.", "A label such as I1 counts that element's sites, in the structure's order.", "The formation energy is relative to bcc Rb, α-Ga and solid I₂.", "Our list of phases has no other structure of this formula, so none was compared.", "Its gap is called direct or indirect in the zone of the magnetic cell, which is twice as large as the crystal's primitive cell and folds its bands.", "r²SCAN+rVV10 can choose the wrong magnetic order, or give one to a crystal that really has none."], "caution": "Some of these results are doubtful; see the notes after them.", "values": {"formation_energy_eV_per_atom": -0.637, "energy_above_hull_meV_per_atom": 105, "cohesive_energy_eV_per_atom": 2.32, "band_gap_eV": 0.25, "gap_is_direct": false, "least_direct_gap_eV": 0.28, "density_g_per_cm3": 3.74, "volume_Å3_per_atom": 50.07, "magnetic_order": "antiferromagnetic", "kind_of_order_is_decided_in_this_method": true, "net_moment_μB_per_formula_unit": 0.0, "formation_energy_with_spin_orbit_eV_per_atom": -0.629, "band_gap_with_spin_orbit_eV": 0.24, "dimensions_of_bonding": 1, "is_polar": false, "nearest_neighbours_Å": {"Ga–I": 2.53, "Rb–I": 3.71}, "neighbours": {"Rb": "6 I (4 at 3.71 and 2 at 3.80 Å)", "Ga": "4 I (2 at 2.53, 1 at 2.55 and 1 at 2.66 Å) [GaI₄ tetrahedron]", "I1": "1 Ga at 2.55 Å and 1 Rb at 3.80 Å", "I2": "1 Ga at 2.66 Å", "I3": "1 Ga at 2.53 Å and 1 Rb at 3.71 Å"}, "lowest_mixture_of_other_formulas": [{"formula": "RbGaI4", "space_group": "P2_1/c", "share_of_atoms": 0.545, "formation_energy_eV_per_atom": -0.997, "structure_is_by_analogy": true}, {"formula": "GaI3", "space_group": "P2_1/c", "share_of_atoms": 0.364, "formation_energy_eV_per_atom": -0.543, "structure_is_from": "the Materials Project"}, {"formula": "I2", "share_of_atoms": 0.091}], "energy_above_that_mixture_meV_per_atom": 105}, "structure": {"cell": {"a": 14.343, "b": 12.134, "c": 7.015, "beta": 115.54}, "sites": [["Rb", "2a", 0, 0, 0], ["Ga", "4i", 0.2357, 0, 0.7552], ["I", "4i", 0.2751, 0, 0.4337], ["I", "4i", 0.415, 0, 0.0979], ["I", "8j", 0.1373, 0.1718, 0.7642]], "relaxed_in": "r²SCAN+rVV10", "before_relaxation": {"source": "a calculated one from the Alexandria database", "space_group": "C2/m", "cell": {"a": 14.672, "b": 15.277, "c": 7.194, "beta": 115.66}, "sites": [["Rb", "2a", 0, 0, 0], ["Ga", "4i", 0.2407, 0, 0.7728], ["I", "4i", 0.2709, 0, 0.4462], ["I", "4i", 0.4204, 0, 0.1035], ["I", "8j", 0.1507, 0.1397, 0.8021]]}}, "repeats": [{"of": "relaxation and ground state", "report": ["VASP relaxed RbGa₂I₈ again in r²SCAN+rVV10, from our DFT code's structure but with its own starting spins, with VASP's own PAW files and energies of the elements. Our DFT code's values are in brackets.", "It has space group C2/m, with a = 14.376 Å (14.343 Å), b = 12.164 Å (12.134 Å), c = 7.056 Å (7.015 Å), β = 115.39° (115.54°), and no atom shifted by more than 0.034 Å within the cell.", "Formation energy: −0.636 eV per atom (−0.637).", "Volume: 50.67 Å³ per atom (50.07).", "Gap: 0.17 eV (0.25).", "Net moment: 1.00 μB per formula unit (0.00).", "Largest site moment: 0.25 μB (0.24).", "Magnetism: undecided, since the lowest states are too close to rank with confidence. One has opposed spins and no net moment, and the results here are for another, which is ferromagnetic, with a net moment of 1.00 μB per formula unit (μ₀M = 0.021 T). The moments within atomic spheres, whose radii are about 0.4 of each atom's shortest bond and so grow with it, are I2 0.25 μB.", "No state is clearly lower than this one, of those found from 13 collinear starts. On the structure relaxed from parallel spins, rougher runs with fewer k-points give the states these energies in meV per magnetic atom, by the share of I2–I2 pairs that are opposed: all at 5.19 Å and all at 7.45 Å, −3.6; all at 5.19 Å and none at 7.45 Å, −3.2; all at 5.19 Å and half at 7.45 Å, −2.8; none at 5.19 Å and half at 7.45 Å, −0.5; parallel, 0. With each relaxed and with the full k-points, the best other state lies 2.8 meV per magnetic atom lower. That is within these runs' error, and here parallel spins are shown. The gap depends on the order: in r²SCAN+rVV10 and on the same k-points, the other state, with opposed spins and no net moment, has a gap that is 0.11 eV wider. The list leaves out further states, from +0.2 up. The atoms that count as magnetic here are 1/4 of the I."], "run_times": {"this_calculation": ["The learned potential PET-OMat, finite-difference Hessian to precondition DFT's relaxation, 3 runs: from 7 s (11 atoms) to 12 s (22 atoms) on 4 vCPUs (AMD EPYC), summing to 30 s."]}}], "notes_on_the_results": {"notes": ["DFT reaches this structure both by itself and after a learned potential has taken the relaxation's first steps. No distortion of lower symmetry was looked for, except any that an order of spins or orbitals brings, so the crystal may be unstable against one.", "The crystal's relaxation moved far from the starting structure.", "The strongest bonds, judged by their lengths, form chains, and the shortest contact between those is I–I at 3.27 Å.", "Spin–orbit coupling changes the gap by at most a third, and on average narrows the direct gaps by under a third of the least one, so the bands are taken not to be inverted by it. Its band edges weren't searched for again with spin–orbit coupling, so its gap with that may be too wide.", "In r²SCAN+rVV10, a gap as narrow as this crystal's is often half the real one, or less."]}, "run_times": {"relaxation_and_ground_state": ["The learned potential PET-MAD, first guess at the structure, which DFT may not use (11 atoms): 16 s on 4 vCPUs (AMD EPYC).", "Our DFT code, r²SCAN+rVV10 single point, 9 runs (11 atoms): from 15 s (24 k-points, light settings) to 59 s (24 k-points, spin-polarised, light settings) on 4 vCPUs (Intel Xeon), summing to 5.3 min.", "Our DFT code, r²SCAN+rVV10 single point, 16 runs (spin-polarised, light settings): from 6 s to 40 s (both of those: 22 atoms, 12 k-points) on 16 vCPUs, summing to 4.8 min.", "Our DFT code, r²SCAN+rVV10 relaxation, 7 runs (spin-polarised): from 8 s (11 atoms, 18 k-points, 2 steps) to 74 s (11 atoms, 36 k-points, 13 steps) on 16 vCPUs, summing to 4.0 min.", "Our DFT code, r²SCAN+rVV10 single point with band energies, 3 runs (22 atoms, spin-polarised): from 34 s (12 k-points, bands at 11 k-points) to 41 s (36 k-points, bands at 42 k-points) on 16 vCPUs, summing to 1.8 min.", "Our DFT code, r²SCAN+rVV10+SOC single point with band energies (22 atoms, 12 k-points, bands at 11 k-points): 1.8 min on 16 vCPUs (Intel Xeon).", "Together these used 3.7 vCPU-hours."]}}